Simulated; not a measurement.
{"formula": "C16H8Br2O4", "space_group": "C2/c", "property": "electric field gradients and quadrupole couplings", "method": {"name": "r²SCAN+rVV10", "program": "dft", "known_error": "In our tests on 74 crystals, 83 quadrupole couplings of various elements lay typically 10% from the measured ones, and within 25% four times in five, though small ones can be far off."}, "notes": ["The gradients are for atoms at rest. Vzz is the tensor's principal value of largest size. A coupling is the size of eQVzz/h, for the isotope's tabulated quadrupole moment Q (Stone, IAEA, INDC(NDS)-0833, 2021). A site's number counts its element's sites in the structure's order.", "Our tests had no ²H. Where water or a CH₃, NH₃ or NH₄ group turns, a measured coupling is an average, and can be far smaller.", "The remaining notes are on the crystal's structure and ground state.", "In a crystal of molecules, the gap in r²SCAN+rVV10 was typically 35 to 45% narrower than by G₀W₀ in our tests."], "caution": "Some of these results are doubtful; see the notes after them.", "values": {"sites": {"C1": {"Vzz_1e21_V_per_m2": 1.09, "asymmetry": 1.0}, "C2": {"Vzz_1e21_V_per_m2": 2.96, "asymmetry": 0.54}, "C3": {"Vzz_1e21_V_per_m2": 1.09, "asymmetry": 0.92}, "C4": {"Vzz_1e21_V_per_m2": 3.23, "asymmetry": 0.74}, "C5": {"Vzz_1e21_V_per_m2": 1.08, "asymmetry": 0.97}, "C6": {"Vzz_1e21_V_per_m2": 3.31, "asymmetry": 0.84}, "C7": {"Vzz_1e21_V_per_m2": 3.11, "asymmetry": 0.92}, "C8": {"Vzz_1e21_V_per_m2": 3.15, "asymmetry": 1.0}, "H1": {"Vzz_1e21_V_per_m2": 2.94, "asymmetry": 0.13, "isotope": "2H", "quadrupole_coupling_size_MHz": 0.203, "highest_NQR_line_MHz": 0.159}, "H2": {"Vzz_1e21_V_per_m2": 2.94, "asymmetry": 0.12, "isotope": "2H", "quadrupole_coupling_size_MHz": 0.203, "highest_NQR_line_MHz": 0.158}, "H3": {"Vzz_1e21_V_per_m2": 2.94, "asymmetry": 0.11, "isotope": "2H", "quadrupole_coupling_size_MHz": 0.203, "highest_NQR_line_MHz": 0.158}, "H4": {"Vzz_1e21_V_per_m2": 2.97, "asymmetry": 0.11, "isotope": "2H", "quadrupole_coupling_size_MHz": 0.205, "highest_NQR_line_MHz": 0.159}, "O1": {"Vzz_1e21_V_per_m2": 13.3, "asymmetry": 0.11, "isotope": "17O", "quadrupole_coupling_size_MHz": 8.23, "highest_NQR_line_MHz": 2.46}, "O2": {"Vzz_1e21_V_per_m2": 13.4, "asymmetry": 0.07, "isotope": "17O", "quadrupole_coupling_size_MHz": 8.27, "highest_NQR_line_MHz": 2.48}, "Br": {"Vzz_1e21_V_per_m2": 77.9, "asymmetry": 0.07, "Vzz_axis": "towards a neighbouring C", "isotope": "79Br", "quadrupole_coupling_size_MHz": 582, "highest_NQR_line_MHz": 291}}}, "structure": {"cell": {"a": 13.168, "b": 7.733, "c": 14.031, "beta": 107.39}, "sites": [["C", "8f", 0.0016, 0.0649, 0.1289], ["C", "8f", 0.0374, 0.2241, 0.097], ["C", "8f", 0.0399, 0.2274, 0.7236], ["C", "8f", 0.0423, 0.3416, 0.4179], ["C", "8f", 0.0603, 0.0948, 0.6586], ["C", "8f", 0.0999, 0.1003, 0.3705], ["C", "8f", 0.1125, 0.3544, 0.727], ["C", "8f", 0.1442, 0.1542, 0.6298], ["H", "8f", 0.0509, 0.4748, 0.4412], ["H", "8f", 0.1295, 0.4756, 0.7666], ["H", "8f", 0.1597, 0.0261, 0.3506], ["H", "8f", 0.186, 0.1051, 0.5803], ["O", "8f", 0.127, 0.2668, 0.3982], ["O", "8f", 0.1761, 0.3117, 0.6703], ["Br", "8f", 0.1693, 0.2676, 0.0769]], "relaxed_in": "r²SCAN+rVV10", "starting_structure": "a measured one from the Crystallography Open Database"}, "ground_state": {"method": "r²SCAN+rVV10", "program": "dft", "energy_above_hull_meV_per_atom": 394, "magnetic_order": "none"}, "notes_on_the_results": {"notes": ["Among the atoms of Br, Vzz lies along 2 different directions.", "By Löwdin's projections, Br's p orbital along the axis of Vzz holds 1.18 electrons, and the two across it 1.94 each on average. These counts move charge from anions to cations, so they compare only between sites with like neighbours, and to about 0.03 electron. In our tests such counts followed large changes of a gradient, but not always those of about 10%.", "Where the asymmetry is near 1, Vzz's sign and axis say little.", "The remaining notes are on the crystal's structure and ground state.", "Its volume ends 5% smaller than in the measured structure from which it began. The calculation leaves out thermal and zero-point expansion."]}, "run_times": {"this_property": ["r²SCAN+rVV10 single point with electric field gradients (60 atoms, 64 k-points): 15 s on 16 vCPUs (AMD EPYC).", "r²SCAN+rVV10 single point (60 atoms, 64 k-points): 23 s on 16 vCPUs (AMD EPYC).", "Together these used 10 vCPU-minutes."]}}